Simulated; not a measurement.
{"material": "AlN with Lu on 33.3% of the cation sites, as a (0001) film at -2% biaxial strain", "wanted": "its permittivity, stiffness and piezoelectric constants", "series": ["AlN with 16 X on cation sites, in a cell of 48 formula units, as a film at -2% strain: the element X changes", "AlN with n Lu on cation sites, in a cell of 48 formula units, as a film at -2% strain: the number n changes", "AlN with 16 Lu on cation sites, in a cell of 48 formula units, as a film: the strain changes"], "method": "Plane-wave PAW DFT in our DFT code, at 0 K, in a neutral periodic cell of 48 formula units, Al32Lu16N48, with a smooth cutoff centred at 570 eV (510 in HSE06). Structures were searched with the learned potential PET-MAD, and relaxed on the forces of r²SCAN+rVV10. The cations are in one fixed quasi-random arrangement. The film is a bulk cell with no surfaces, whose plane is held at this strain from the same composition's stress-free wurtzite phase (positive is tensile). Its height is free. Values in r²SCAN, PBEsol and LDA are each relaxed again in that functional, on its own lattice. Gaps are between the last filled and the first empty level on four k-points that include Γ, after a search for lower electronic states, and HSE06's are on the r²SCAN+rVV10 structures. Optical permittivities and Born charges are by perturbation theory, on k-points that our DFT code refines. The ions' harmonic response, the stiffness and the Berry phases are by finite differences on the k-point (¼, ¼, ¼).", "definitions": "Permittivities are relative and at fixed strain, stiffnesses are at fixed field, and piezoelectric constants are the proper ones. All are those of one domain, with no part from moving walls, hopping defects or a change of phase. Axis 3 is c, from a cation to the anion that it bonds along c, and the tensors are averaged about it. d33f = e33/C33 and e31f = e31 − e33·C13/C33 are a clamped film's, kt² = e33²/(e33² + ε₀·ε33·C33), and the sound speed is the longitudinal one at open circuit. Stiffnesses are the slopes of the stress in the strained state, and C13 is that of σ3. The effective polar frequency is that at which one vibration with all the Born charges' strength would give the ions' part of the permittivity. The shifts are means along axis 3, for a field or a strain along it, and linearity is tested only there. Coordinations are Hoppe's effective ones.", "known_errors": ["Mean errors of r²SCAN+rVV10 against measurements at room temperature, with marks that were set beforehand: undoped wurtzites' stiffness, 5% on 15 values (mark 10%); undoped wurtzites' piezoelectric constants, 17% on 6 values (mark 20%); undoped wurtzites' static permittivity, 8% on 5 values (mark 15%); AlScN's stiffness, 5% on 14 values (mark 10%) and 8% on 6 changes with doping (mark 50%); AlScN's piezoelectric constants e, 10% on 11 values (mark 20%) and 22% on 2 changes with doping (mark 50%); AlScN's piezoelectric constants d, 13% on 7 values (mark 30%); d33 in wurtzite alloys other than AlScN, 57% on 4 values (mark 30%), which misses; their gain in d33, 37% on 6 changes with doping (mark 50%); AlN alloys' coupling, 36% on 7 values (mark 30%) and 65% on 2 changes with doping (mark 50%), which misses; AlN alloys' sound speed, 6% on 5 values (mark 7%) and 20% on 3 changes with doping (mark 50%); AlN alloys' static permittivity, 19% on 8 values (mark 20%); wurtzites' optical permittivity, 12% on 11 values (mark 10%) and 37% on 5 changes with doping (mark 50%), which misses.", "For AlN and its alloys alone, the sizes were off by these amounts: static permittivity −35 to +15% (9 values); constants e −13 to +24% (14 values); constants d −22 to +28% (9 values); coupling −4 to +94% (7 values); stiffness −16 to +14% (19 values); optical permittivity −6 to −3% (3 values).", "Most alloys' measured values are films' or resonators', and laboratories differ by up to about half, so that error may not all be the method's. Strained films, GaN's piezoelectric constants and hosts other than AlN, GaN and ZnO weren't checked against measurements.", "Against denser k-meshes, in three alloys, the semilocal permittivities, stiffnesses and e33 moved by 0.2% at most, and the shears' e by under 2%.", "In 8 polar cells VASP, along our DFT code's patterns of shifts, differed on average by 12.6% in the ions' part of ε33, 1.2% in e33 and 0.3% in C33.", "In 12 nitride alloys, the standard deviation between two or three quasi-random arrangements was 0 to 8% in e33, 1 to 12% in d33f and 0 to 5% in ε33."], "phases": {"wurtzite": {"static_permittivity_33": {"r²SCAN+rVV10": 11.12, "r²SCAN": 11.16, "PBEsol": 11.78, "LDA": 11.54}, "static_permittivity_11": {"r²SCAN+rVV10": 9.13, "r²SCAN": 9.14, "PBEsol": 9.67, "LDA": 9.51}, "optical_permittivity_33": {"r²SCAN+rVV10": 5.17, "r²SCAN": 5.14, "PBEsol": 5.67, "LDA": 5.61}, "optical_permittivity_11": {"r²SCAN+rVV10": 5.03, "r²SCAN": 5.0, "PBEsol": 5.5, "LDA": 5.46}, "e33_C_per_m2": {"r²SCAN+rVV10": 1.59, "r²SCAN": 1.52, "PBEsol": 1.64, "LDA": 1.71}, "e31_C_per_m2": {"r²SCAN+rVV10": -0.74, "r²SCAN": -0.72, "PBEsol": -0.74, "LDA": -0.76}, "e15_C_per_m2": {"r²SCAN+rVV10": -0.48, "r²SCAN": -0.46, "PBEsol": -0.47, "LDA": -0.49}, "d33f_pm_per_V": {"r²SCAN+rVV10": 5.88, "r²SCAN": 5.65, "PBEsol": 6.56, "LDA": 6.56}, "e31f_C_per_m2": {"r²SCAN+rVV10": -1.53, "r²SCAN": -1.46, "PBEsol": -1.59, "LDA": -1.66}, "thickness_coupling_kt2_percent": {"r²SCAN+rVV10": 8.7, "r²SCAN": 8.0, "PBEsol": 9.3, "LDA": 9.9}, "C33_GPa": {"r²SCAN+rVV10": 270, "r²SCAN": 270, "PBEsol": 250, "LDA": 261}, "C11_GPa": {"r²SCAN+rVV10": 298, "r²SCAN": 298, "PBEsol": 282, "LDA": 295}, "C12_GPa": {"r²SCAN+rVV10": 151, "r²SCAN": 148, "PBEsol": 146, "LDA": 155}, "C13_GPa": {"r²SCAN+rVV10": 133, "r²SCAN": 130, "PBEsol": 129, "LDA": 138}, "C44_GPa": {"r²SCAN+rVV10": 73, "r²SCAN": 74, "PBEsol": 69, "LDA": 71}, "sound_speed_along_c_km_per_s": {"r²SCAN+rVV10": 6.85, "r²SCAN": 6.84, "PBEsol": 6.63, "LDA": 6.71}, "gap_eV": {"r²SCAN+rVV10": 3.65, "r²SCAN": 3.68, "PBEsol": 3.11, "LDA": 3.25, "HSE06": 4.41}, "lattice_constants_A": {"r²SCAN+rVV10": [3.245, 5.221], "r²SCAN": [3.249, 5.232], "PBEsol": [3.251, 5.217], "LDA": [3.224, 5.17]}, "what_explains_them_in_r²SCAN+rVV10": {"c_over_a": 1.609, "mean_u": 0.3829, "least_and_most_buckling_of_a_column_A": [0.37, 0.76], "volume_per_cation_site_A3": 23.81, "density_g_per_cm3": 6.3, "by_element": {"Al": {"coordination": 4.0, "bond_A": 1.903, "bader_charge_e": 2.49, "born_charge_11_33_e": [2.62, 2.73], "shift_against_N_pm_per_MV_per_cm": 0.24, "shift_against_N_pm_per_percent_of_strain": 0.66}, "Lu": {"coordination": 4.0, "bond_A": 2.149, "bader_charge_e": 1.91, "born_charge_11_33_e": [2.88, 3.05], "shift_against_N_pm_per_MV_per_cm": 0.34, "shift_against_N_pm_per_percent_of_strain": 2.06}, "N": {"coordination": 3.6, "bond_A": 1.947, "bader_charge_e": -2.3, "born_charge_11_33_e": [-2.71, -2.84]}}, "mean_stress_in_the_plane_GPa": -5.9, "effective_polar_frequency_11_33_per_cm": [599, 520], "ions'_part_of_the_permittivity_33": {"linear": 5.95, "between fields of ±1 MV/cm": 5.94}, "with_the_ions_clamped": {"e33_C_per_m2": -0.61, "C33_GPa": 393}, "ions'_part_of_e33_C_per_m2": {"linear": 2.2, "between strains of ±0.5%": 2.2}}}}, "changes": {"from": "AlN with Lu on 33.3% of the cation sites, as a (0001) film at 0% biaxial strain", "the wurtzite phase's static permittivity along c": {"r²SCAN+rVV10": -1.01, "r²SCAN": -0.99, "PBEsol": -1.11, "LDA": -1.08, "methods_agree_on_the_sign": "yes"}, "the wurtzite phase's e33, in C/m²": {"r²SCAN+rVV10": -0.57, "r²SCAN": -0.57, "PBEsol": -0.61, "LDA": -0.64, "methods_agree_on_the_sign": "yes"}, "the wurtzite phase's d33 with its plane clamped, in pm/V": {"r²SCAN+rVV10": -3.58, "r²SCAN": -3.47, "PBEsol": -4.25, "LDA": -4.25, "methods_agree_on_the_sign": "yes"}, "the wurtzite phase's thickness coupling kt², in %": {"r²SCAN+rVV10": -7.3, "r²SCAN": -7.1, "PBEsol": -8.3, "LDA": -8.6, "methods_agree_on_the_sign": "yes"}, "the wurtzite phase's C33, in GPa": {"r²SCAN+rVV10": 42, "r²SCAN": 41, "PBEsol": 41, "LDA": 44, "methods_agree_on_the_sign": "yes"}}, "r²SCAN+rVV10_structure_of_the_wurtzite_phase": {"cell_A": [[9.735, 0.0, 0.0], [0.0, 11.241, 0.0], [0.0, 0.0, 10.441]], "fractional_positions": {"Al": "0.9987 0.0131 0.9959; 0.1664 0.2429 0.9988; 0.9969 0.1583 0.2465; 0.9925 0.0103 0.5026; 0.1499 0.2549 0.5017; 0.9933 0.1701 0.7494; 0.1606 0.4125 0.7506; 0.9913 0.6733 0.2638; 0.1554 0.9280 0.2605; 0.9885 0.4962 0.5135; 0.9917 0.6689 0.7431; 0.1569 0.9208 0.7493; 0.3322 0.1696 0.2627; 0.5086 0.4071 0.2574; 0.5142 0.2496 0.4920; 0.3364 0.4932 0.0084; 0.5023 0.7461 0.9947; 0.5145 0.9218 0.2609; 0.5170 0.7508 0.5063; 0.5085 0.9106 0.7407; 0.8313 0.2456 0.9910; 0.6738 0.1595 0.2615; 0.6785 0.9971 0.5015; 0.8334 0.2482 0.5060; 0.6753 0.1617 0.7397; 0.8308 0.4126 0.7455; 0.6569 0.4985 0.9943; 0.8405 0.9218 0.2601; 0.6792 0.5016 0.5079; 0.8303 0.7517 0.5079; 0.6736 0.6688 0.7442; 0.8402 0.9223 0.7422", "Lu": "0.1572 0.4081 0.2436; 0.9931 0.4925 0.9816; 0.1485 0.7576 0.0097; 0.1586 0.7554 0.4927; 0.3357 0.9932 0.0122; 0.5064 0.2537 0.0116; 0.3411 0.0026 0.4832; 0.3289 0.1626 0.7385; 0.5085 0.4143 0.7440; 0.3413 0.6728 0.2361; 0.3353 0.4931 0.4902; 0.3339 0.6724 0.7594; 0.6700 0.9989 0.9974; 0.8291 0.4103 0.2530; 0.8241 0.7555 0.9924; 0.6686 0.6697 0.2532", "N": "0.9979 0.0010 0.1850; 0.1650 0.2243 0.1828; 0.9921 0.1696 0.4346; 0.1385 0.4135 0.4474; 0.9996 0.0094 0.6858; 0.1423 0.2571 0.6836; 0.9994 0.1746 0.9356; 0.1846 0.4035 0.9415; 0.9924 0.5232 0.1851; 0.1490 0.7641 0.2231; 0.9760 0.6540 0.4462; 0.1439 0.9366 0.4362; 0.9968 0.4993 0.7028; 0.1468 0.7594 0.7018; 0.9912 0.6662 0.9188; 0.1510 0.9330 0.9310; 0.3384 0.0009 0.2318; 0.5058 0.2406 0.2206; 0.3285 0.1962 0.4466; 0.5307 0.4110 0.4404; 0.3331 0.9756 0.6924; 0.5195 0.2358 0.6725; 0.3270 0.1688 0.9441; 0.4945 0.4289 0.9455; 0.3492 0.4816 0.1963; 0.5112 0.7789 0.1708; 0.3563 0.6788 0.4448; 0.5309 0.9061 0.4393; 0.3160 0.4930 0.6934; 0.5208 0.7526 0.6843; 0.3355 0.6595 0.9762; 0.5019 0.8967 0.9195; 0.6749 0.0015 0.2089; 0.8329 0.2302 0.1777; 0.6761 0.1612 0.4439; 0.8328 0.4113 0.4617; 0.6727 0.9981 0.6871; 0.8337 0.2486 0.6884; 0.6774 0.1711 0.9199; 0.8055 0.4041 0.9307; 0.6511 0.4914 0.1763; 0.8476 0.7652 0.1999; 0.6736 0.6640 0.4584; 0.8401 0.9165 0.4467; 0.6878 0.5107 0.6863; 0.8337 0.7567 0.6929; 0.6487 0.6553 0.9286; 0.8525 0.9314 0.9219"}}, "run_times": ["one phase's search with PET-MAD, and its r²SCAN+rVV10 relaxations in our DFT code (96 atoms): 219 s on 4 vCPUs (AMD EPYC).", "one phase's search with PET-MAD, and its r²SCAN+rVV10 relaxations in our DFT code (96 atoms): 222 s on 8 vCPUs (Intel Xeon).", "one phase's r²SCAN+rVV10 relaxations in our DFT code as a clamped film, with starts and steps from PET-MAD (96 atoms): 96 s on 8 vCPUs (AMD EPYC).", "r²SCAN+rVV10 relaxations and responses to fields and strains, for 1 phase, in our DFT code (96 atoms): 1,087 s on 16 vCPUs (Intel Xeon).", "the phases relaxed again in r²SCAN, in our DFT code, with steps from PET-MAD (96 atoms): 148 s on 8 vCPUs (Intel Xeon).", "r²SCAN relaxations and responses to fields and strains, for 1 phase, in our DFT code (96 atoms): 912 s on 16 vCPUs (Intel Xeon).", "the phases relaxed again in PBEsol, in our DFT code, with steps from PET-MAD (96 atoms): 279 s on 8 vCPUs (Intel Xeon).", "PBEsol relaxations and responses to fields and strains, for 1 phase, in our DFT code (96 atoms): 714 s on 16 vCPUs (AMD EPYC).", "the phases relaxed again in LDA, in our DFT code, with steps from PET-MAD (96 atoms): 304 s on 8 vCPUs (Intel Xeon).", "LDA relaxations and responses to fields and strains, for 1 phase, in our DFT code (96 atoms): 573 s on 16 vCPUs (Intel Xeon).", "HSE06 single points in our DFT code, with a search for lower electronic states (96 atoms): 12 s on one H100."]}